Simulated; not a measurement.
{"formula": "CaAcPTe", "space_group": "R3m", "property": "effective masses", "method": {"name": "r²SCAN+rVV10 without spin–orbit coupling or phonons, as the bare bands' conductivity masses, averaged over each edge's carriers at 300 K", "program": "The DFT code and BoltzTraP2 26.3.1", "known_error": "In our tests against HSE06 with spin–orbit coupling, r²SCAN's mean masses were 8% off for the electrons of 12 semiconductors and 13% off for the holes of nine, which were mostly too light."}, "notes": ["A carrier's mass is the harmonic mean over directions.", "The distance to the next band is the least at one k-point, among the states within 0.1 eV of the edge.", "Spin–orbit coupling on its heavy atoms can change the masses markedly.", "Spin–orbit coupling splits a degenerate valence top, and can make the holes' density-of-states mass lighter.", "Coordinates of k are in the reciprocal axes of the conventional cell.", "The remaining notes are on the crystal's structure and ground state.", "The gap in r²SCAN+rVV10 is typically 20 to 30% too narrow, by our tests.", "With spin–orbit coupling a gap in r²SCAN+rVV10 is usually too narrow, so it needn't be nearer the real one than the gap without."], "values": {"electron_mass_mₑ": 0.39, "electron_density_of_states_mass_mₑ": 1.1, "effective_density_of_conduction_states_at_300_K_per_cm3": 2.7e+19, "conduction_bottom_at": "zone-boundary point k = (0, 0.5, 1)", "distance_to_the_next_conduction_band_eV": 2.34, "hole_mass_mₑ": 0.77, "hole_masses_by_direction_mₑ": {"in the ab plane": 0.82, "along c": 0.69}, "hole_density_of_states_mass_mₑ": 1.2, "effective_density_of_valence_states_at_300_K_per_cm3": 3.2e+19, "valence_top_at": "Γ", "distance_to_the_next_valence_band_eV": 0.0}, "structure": {"cell": {"a": 4.466, "c": 21.977}, "sites": [["Ca", "3a", 0, 0, 0], ["Ac", "3a", 0, 0, 0.4792], ["P", "3a", 0, 0, 0.7401], ["Te", "3a", 0, 0, 0.2468]], "relaxed_in": "r²SCAN+rVV10", "starting_structure": "a calculated one from the Alexandria database"}, "ground_state": {"method": "r²SCAN+rVV10", "program": "dft", "energy_above_hull_meV_per_atom": 49, "magnetic_order": "none"}, "notes_on_the_results": {"notes": ["Two bands meet at the valence top, to within 5 meV."]}, "run_times": {"this_property": ["r²SCAN+rVV10 single point with band energies, 4 runs (4 atoms, 108 k-points): from 24 s (bands at 58 k-points) to 52 s (bands at 255 k-points) on 4 vCPUs (Intel Xeon), summing to 2.8 min.", "r²SCAN+rVV10 single point with band energies, 2 runs (4 atoms, 108 k-points, bands at 320 k-points): 9 to 23 s each on 16 vCPUs.", "BoltzTraP2, band interpolation and Boltzmann transport (4 atoms, 4 bands, 747 irreducible k-points): 34 s on 4 vCPUs (AMD EPYC).", "Together these used 22 vCPU-minutes."]}}